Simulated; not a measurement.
{"formula": "RhSF", "space_group": "P3m1", "property": "second-order optical susceptibility", "method": {"name": "r²SCAN perturbation theory to third order, for the electrons at low frequency with the ions held, on the structure from r²SCAN+rVV10", "program": "The DFT code, with our own scripts for the figures over directions", "known_error": "In our tests on CdTe, ZnGeP₂, GaAs and ZnO, whose gaps in r²SCAN are under 1.5 eV, the largest entries were 1.2, 1.2, 1.35 and 3.2 times those measured with infrared light (ZnO's by Zu et al., arXiv:2304.14532), and a smaller entry was far rougher."}, "notes": ["The response has local fields but no excitons, and keeps r²SCAN's own gap, which is about 1.3 eV on its k-mesh, though a mesh can miss the band edges.", "d is half of χ⁽²⁾, in Voigt's notation with x along a and z along c. Symmetry, and Kleinman's at low frequency, gives the entries that aren't listed, and all change sign in the inverted crystal.", "A powder's d is Kurtz and Perry's root mean square over orientations, which ignores phase matching. The largest d is a size, without its sign.", "The remaining notes are on the crystal's structure and ground state.", "In our tests on compounds of Rh, Ir, Pd, Pt or Au with oxygen or a halogen, the gap in r²SCAN+rVV10 was typically 30 to 50% narrower than HSE06's, which may itself be too wide."], "structure": {"cell": {"a": 3.276, "c": 4.817}, "sites": [["Rh", "1a", 0, 0, 0], ["S", "1b", "1/3", "2/3", 0.2467], ["F", "1c", "2/3", "1/3", 0.7524]], "relaxed_in": "r²SCAN+rVV10", "starting_structure": "a guess, made by putting other elements into another crystal's structure, and relaxing or resizing it with learned potentials"}, "values": {"powder_d_pm_per_V": 47.7, "largest_d_with_pump_and_harmonic_polarised_alike_pm_per_V": 72.5, "light_polarised_for_that_d": "at θ = 72° from z and φ = −30° from x", "d_pm_per_V": {"d22": 59.0, "d31": 26.6, "d33": -19.6}, "refractive_indices_for_light_polarised": {"across c": 3.336, "along c": 2.015}, "miller_ratio_pm_per_V": 0.102}, "ground_state": {"method": "r²SCAN+rVV10", "program": "dft", "energy_above_hull_meV_per_atom": 0, "magnetic_order": "none"}, "notes_on_the_results": {"notes": ["Miller's ratio is the powder's d over the cube of the mean linear susceptibility. The run bounds its own numerical error at 0.63 pm/V in an entry of d."]}, "run_times": {"this_property": ["r²SCAN DFPT Raman tensors and χ⁽²⁾ with their ground state (3 atoms, 245 k-points, 968-point k-mesh for the density and further k-points of its own for the field's response): 12 s on 16 vCPUs (AMD EPYC)."]}}